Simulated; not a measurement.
{"series": "The ions of HfCpₙH, in the gas", "what_changes": "the number of Cp ligands, n", "about": "These values are gathered from the members' own records, and the series may have further members that aren't given here. A pair of members is compared in the methods that have both. The methods disagree on it if two put it in opposite orders, each by more than any stated margin, and it's otherwise too close to tell if one is within that margin. Signs are counted likewise. A percentage is null where the mean size is within the margin. Agreement between methods doesn't show that they're right.", "quantities": [{"quantity": "the vertical ionisation energy, in eV", "methods_and_checks": ["Single points in PySCF, in a triple-zeta basis with diffuse functions (quadruple zeta for CCSD(T)), on ωB97X-D3(BJ) structures, with a shared spin–orbit shift and, unless the value is vertical, zero-point energy. A member may never have been made. The check that follows covers only the members that are marked as within it. On 24 measured vertical ionisation energies of transition metals' compounds (d⁰ and d¹⁰ halides and oxides, metallocenes and two carbonyls), ωB97M-V is off by a mean of 0.22 eV (2.3%), which passes the limit of 5% that was set beforehand, as do its trends."], "members": [{"member": "HfH", "note": "The spin–orbit shift, which is only rough for a transition metal's ions, is 0.14 eV for this value. In ωB97M-V, HfH⁺ at the neutral's structure is a mixture of spins (⟨S²⟩ is 0.53, against 0.00 for a pure singlet), and no energy is corrected for that.", "ωB97M-V": 6.85, "PBE0-D3(BJ)": 6.8, "r²SCAN-D4": 6.84, "B2GP-PLYP-D3(BJ)": 6.81, "CCSD(T)": 6.91}, {"member": "HfCpH", "note": "The methods disagree on the spin of HfCpH: the triplet is lower in r²SCAN-D4, by up to 0.05 eV. The relaxed HfCpH is taken as the singlet in every method. In ωB97M-V, HfCpH is a mixture of spins (⟨S²⟩ is 0.52, against 0.00 for a pure singlet), and no energy is corrected for that. Its own record has more doubts.", "ωB97M-V": 6.6, "PBE0-D3(BJ)": 6.57, "r²SCAN-D4": 6.69, "B2GP-PLYP-D3(BJ)": 6.48, "CCSD(T)": 6.56}, {"member": "HfCp2H", "ωB97M-V": 5.7, "PBE0-D3(BJ)": 5.75, "r²SCAN-D4": 5.87, "B2GP-PLYP-D3(BJ)": 5.69}], "agreement": {"margin": 0.05, "all methods": {"on_each_member's_sign": {"agree": 3, "disagree": 0}, "on_each_pair's_order": {"agree": 3, "disagree": 0}}, "PBE0-D3(BJ) against ωB97M-V": {"on_each_member's_sign": {"agree": 3, "disagree": 0}, "on_each_pair's_order": {"agree": 3, "disagree": 0}, "mean_difference": -0.01, "mean_absolute_difference_as_percent_of_the_mean_size": 0.7, "mean_absolute_difference_in_changes_between_members_as_percent_of_their_mean_size": 8.7}, "r²SCAN-D4 against ωB97M-V": {"on_each_member's_sign": {"agree": 3, "disagree": 0}, "on_each_pair's_order": {"agree": 3, "disagree": 0}, "mean_difference": 0.0833, "mean_absolute_difference_as_percent_of_the_mean_size": 1.4, "mean_absolute_difference_in_changes_between_members_as_percent_of_their_mean_size": 15.7}, "B2GP-PLYP-D3(BJ) against ωB97M-V": {"on_each_member's_sign": {"agree": 3, "disagree": 0}, "on_each_pair's_order": {"agree": 3, "disagree": 0}, "mean_difference": -0.0567, "mean_absolute_difference_as_percent_of_the_mean_size": 0.9, "mean_absolute_difference_in_changes_between_members_as_percent_of_their_mean_size": 9.6}, "CCSD(T) against ωB97M-V": {"on_each_member's_sign": {"agree": 2, "disagree": 0}, "on_each_pair's_order": {"agree": 1, "disagree": 0}, "mean_difference": 0.01, "mean_absolute_difference_as_percent_of_the_mean_size": 0.7, "mean_absolute_difference_in_changes_between_members_as_percent_of_their_mean_size": 40.0}}}, {"quantity": "the adiabatic ionisation energy, in eV", "methods_and_checks": ["Single points in PySCF, in a triple-zeta basis with diffuse functions (quadruple zeta for CCSD(T)), on ωB97X-D3(BJ) structures, with a shared spin–orbit shift and, unless the value is vertical, zero-point energy. A member may never have been made. Each ion has the lowest form that any start reached. Other isomers weren't searched for, and may lie lower. The check that follows covers only the members that are marked as within it. On 23 measured adiabatic ionisation energies of transition metals' compounds (small oxides, carbonyls, Cp compounds and three monofluorides), ωB97M-V is off by a mean of 0.22 eV (2.9%), which passes the limit of 5% that was set beforehand, as do its trends."], "members": [{"member": "HfH", "note": "The spin–orbit shift, which is only rough for a transition metal's ions, is 0.11 eV for this value. In ωB97M-V, HfH⁺ is a mixture of spins (⟨S²⟩ is 0.50, against 0.00 for a pure singlet), and no energy is corrected for that.", "ωB97M-V": 6.77, "PBE0-D3(BJ)": 6.74, "r²SCAN-D4": 6.78, "B2GP-PLYP-D3(BJ)": 6.75, "CCSD(T)": 6.86}, {"member": "HfCpH", "note": "The methods disagree on the spin of HfCpH: the triplet is lower in r²SCAN-D4, by up to 0.05 eV. The relaxed HfCpH is taken as the singlet in every method. In ωB97M-V, HfCpH is a mixture of spins (⟨S²⟩ is 0.52, against 0.00 for a pure singlet), and no energy is corrected for that. Its own record has more doubts.", "ωB97M-V": 6.23, "PBE0-D3(BJ)": 6.09, "r²SCAN-D4": 6.13, "B2GP-PLYP-D3(BJ)": 6.14, "CCSD(T)": 6.24}, {"member": "HfCp2H", "ωB97M-V": 5.65, "PBE0-D3(BJ)": 5.67, "r²SCAN-D4": 5.78, "B2GP-PLYP-D3(BJ)": 5.64}], "agreement": {"margin": 0.05, "all methods": {"on_each_member's_sign": {"agree": 3, "disagree": 0}, "on_each_pair's_order": {"agree": 3, "disagree": 0}}, "PBE0-D3(BJ) against ωB97M-V": {"on_each_member's_sign": {"agree": 3, "disagree": 0}, "on_each_pair's_order": {"agree": 3, "disagree": 0}, "mean_difference": -0.05, "mean_absolute_difference_as_percent_of_the_mean_size": 1.0, "mean_absolute_difference_in_changes_between_members_as_percent_of_their_mean_size": 14.3}, "r²SCAN-D4 against ωB97M-V": {"on_each_member's_sign": {"agree": 3, "disagree": 0}, "on_each_pair's_order": {"agree": 3, "disagree": 0}, "mean_difference": 0.0133, "mean_absolute_difference_as_percent_of_the_mean_size": 1.3, "mean_absolute_difference_in_changes_between_members_as_percent_of_their_mean_size": 20.5}, "B2GP-PLYP-D3(BJ) against ωB97M-V": {"on_each_member's_sign": {"agree": 3, "disagree": 0}, "on_each_pair's_order": {"agree": 3, "disagree": 0}, "mean_difference": -0.04, "mean_absolute_difference_as_percent_of_the_mean_size": 0.6, "mean_absolute_difference_in_changes_between_members_as_percent_of_their_mean_size": 7.1}, "CCSD(T) against ωB97M-V": {"on_each_member's_sign": {"agree": 2, "disagree": 0}, "on_each_pair's_order": {"agree": 1, "disagree": 0}, "mean_difference": 0.05, "mean_absolute_difference_as_percent_of_the_mean_size": 0.8, "mean_absolute_difference_in_changes_between_members_as_percent_of_their_mean_size": 14.8}}}, {"quantity": "the adiabatic electron affinity, in eV", "methods_and_checks": ["Single points in PySCF, in a triple-zeta basis with diffuse functions (quadruple zeta for CCSD(T)), on ωB97X-D3(BJ) structures, with a shared spin–orbit shift and, unless the value is vertical, zero-point energy. A member may never have been made. Each ion has the lowest form that any start reached. Other isomers weren't searched for, and may lie lower. The check that follows covers only the members that are marked as within it. On 36 measured adiabatic electron affinities of transition metals' compounds (mostly oxides and carbonyls, with only two halides), ωB97M-V is off by a mean of 0.20 eV (9.8%), which passes the limit of 12% that was set beforehand, as do its trends."], "members": [{"member": "HfH", "note": "It's within the check.", "ωB97M-V": 0.22, "PBE0-D3(BJ)": 0.45, "r²SCAN-D4": 0.51, "B2GP-PLYP-D3(BJ)": 0.23, "CCSD(T)": 0.31}, {"member": "HfCpH", "note": "The methods disagree on the spin of HfCpH: the triplet is lower in r²SCAN-D4, by up to 0.05 eV. The relaxed HfCpH is taken as the singlet in every method. In ωB97M-V, HfCpH is a mixture of spins (⟨S²⟩ is 0.52, against 0.00 for a pure singlet), and no energy is corrected for that. Its own record has more doubts.", "ωB97M-V": 0.3, "PBE0-D3(BJ)": 0.36, "r²SCAN-D4": 0.44, "B2GP-PLYP-D3(BJ)": 0.31, "CCSD(T)": 0.51}, {"member": "HfCp2H", "note": "The methods disagree on the spin of HfCp2H⁻: the singlet is lower in B2GP-PLYP-D3(BJ), by up to 0.05 eV. The relaxed HfCp2H⁻ is taken as the triplet in every method. HfCp2H⁻ holds its electron so weakly that more diffuse functions might bind it markedly more.", "ωB97M-V": 0.1, "PBE0-D3(BJ)": 0.25, "r²SCAN-D4": 0.32, "B2GP-PLYP-D3(BJ)": 0.15}], "agreement": {"margin": 0.05, "all methods": {"on_each_member's_sign": {"agree": 3, "disagree": 0}, "on_each_pair's_order": {"agree": 2, "disagree": 1}}, "PBE0-D3(BJ) against ωB97M-V": {"on_each_member's_sign": {"agree": 3, "disagree": 0}, "on_each_pair's_order": {"agree": 2, "disagree": 1}, "mean_difference": 0.147, "mean_absolute_difference_as_percent_of_the_mean_size": 71.0, "mean_absolute_difference_in_changes_between_members_as_percent_of_their_mean_size": 85.0}, "r²SCAN-D4 against ωB97M-V": {"on_each_member's_sign": {"agree": 3, "disagree": 0}, "on_each_pair's_order": {"agree": 2, "disagree": 1}, "mean_difference": 0.217, "mean_absolute_difference_as_percent_of_the_mean_size": 104.8, "mean_absolute_difference_in_changes_between_members_as_percent_of_their_mean_size": 75.0}, "B2GP-PLYP-D3(BJ) against ωB97M-V": {"on_each_member's_sign": {"agree": 3, "disagree": 0}, "on_each_pair's_order": {"agree": 3, "disagree": 0}, "mean_difference": 0.0233, "mean_absolute_difference_as_percent_of_the_mean_size": 11.3, "mean_absolute_difference_in_changes_between_members_as_percent_of_their_mean_size": 20.0}, "CCSD(T) against ωB97M-V": {"on_each_member's_sign": {"agree": 2, "disagree": 0}, "on_each_pair's_order": {"agree": 1, "disagree": 0}, "mean_difference": 0.15, "mean_absolute_difference_as_percent_of_the_mean_size": 57.7, "mean_absolute_difference_in_changes_between_members_as_percent_of_their_mean_size": 150.0}}}, {"quantity": "the peak of the total cross section for ionisation by electrons, in Å²", "methods_and_checks": ["The binary-encounter-Bethe (BEB) model, on PySCF's Hartree–Fock orbitals with its threshold moved to DFT's ionisation energy, or on G₀W₀'s levels from ωB97X-D3(BJ). Both have core potentials beyond Ne. On 1 measured peak cross section of a transition metal's compound, BEB on Hartree–Fock's levels is off by 0.30 Å² (2.0%), but that is too few to judge."], "members": [{"member": "HfH", "BEB on Hartree–Fock's levels": 7.54, "BEB on G₀W₀'s levels": 7.89}, {"member": "HfCpH", "note": "The methods disagree on the spin of HfCpH: the triplet is lower in r²SCAN-D4, by up to 0.05 eV. The relaxed HfCpH is taken as the singlet in every method. In ωB97M-V, HfCpH is a mixture of spins (⟨S²⟩ is 0.52, against 0.00 for a pure singlet), and no energy is corrected for that. Its own record has more doubts.", "BEB on Hartree–Fock's levels": 16.8, "BEB on G₀W₀'s levels": 18.6}, {"member": "HfCp2H", "BEB on Hartree–Fock's levels": 26.9, "BEB on G₀W₀'s levels": 30.4}], "agreement": {"BEB on G₀W₀'s levels against BEB on Hartree–Fock's levels": {"on_each_member's_sign": {"agree": 3, "disagree": 0}, "on_each_pair's_order": {"agree": 3, "disagree": 0}, "mean_difference": 1.88, "mean_absolute_difference_as_percent_of_the_mean_size": 11.0, "mean_absolute_difference_in_changes_between_members_as_percent_of_their_mean_size": 16.3}}}, {"quantity": "the mean static electronic polarisability, in Å³", "methods_and_checks": ["ωB97M-V without its VV10 term, in PySCF, with all electrons in x2c-TZVPPall and diffuse functions. The polarisability is the electronic part alone, from the dipole in small static fields. The check that follows covers only the members that are marked as within it. On 16 measured polarisabilities (of hydrides, halides, three metallocenes and OsO4), ωB97M-V is off by a mean of 0.31 Å³ (3.6%), which passes the limit of 6% that was set beforehand, as do its trends."], "members": [{"member": "HfH", "ωB97M-V": 13.2}, {"member": "HfCpH", "note": "The methods disagree on the spin of HfCpH: the triplet is lower in r²SCAN-D4, by up to 0.05 eV. The relaxed HfCpH is taken as the singlet in every method. In ωB97M-V, HfCpH is a mixture of spins (⟨S²⟩ is 0.52, against 0.00 for a pure singlet), and no energy is corrected for that. Its own record has more doubts.", "ωB97M-V": 16.9}, {"member": "HfCp2H", "ωB97M-V": 21.5}]}]}